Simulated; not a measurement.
{"formula": "YbAl2Si2O8", "space_group": "P-3c1", "property": "orbital make-up of the electronic states", "method": {"name": "r²SCAN, with Löwdin's projections of the states", "program": "our DFT code", "known_error": "In our tests on 61 crystals, our DFT code and VASP agreed within 0.05 eV on a centre and 1 point on a share nine times in ten, but another choice of orbitals often changes a share by 10 to 60% of itself, and typically moves a centre by 0.1 eV, or by 0.3 for an early metal's d and 0.7 for a metal's p."}, "notes": ["Our DFT code projects the states on free atoms' orbitals, made orthogonal by Löwdin's method, and our own script averages over energy, so counts and shares are approximate.", "A shell's centre is the mean energy of the middle 80% of its filled states, over all its element's atoms, and its marks are the means around their 10% and 90% points. Its count includes its share of the bonds, so a formally empty shell has one too.", "Energies are from the Fermi level, and states are counted down to −12 eV. A shell may have gaps between its marks, so its centre is a mean and needn't be a level. Weight in a distant band can pull a mark far out, and the centre too.", "Densities of states are of both spins, and are converged to about 5%, except beside narrow peaks and in dips. Those at the Fermi level are averaged over about 0.1 eV, so beside a steep edge they take in its tail.", "Most metals' empty p shells aren't projected on, so their neighbours' counts and shares take in part of that weight.", "The d shell of Yb is wide enough to take in part of the neighbours' states, so its weight in the filled states and at the Fermi level can be too high.", "These states are calculated without spin–orbit coupling, which would split Yb 4f.", "The remaining notes are on the crystal's structure and ground state.", "r²SCAN binds trivalent Yb too weakly, by about 0.6 eV for each Yb atom beyond its usual error, and divalent YbCl₂ by 0.4, in our tests against measurement."], "caution": "Some of these results are doubtful; see the notes after them.", "structure": {"cell": {"a": 5.131, "c": 14.809}, "sites": [["Yb", "2b", 0, 0, 0], ["Al", "4d", "1/3", "2/3", 0.1416], ["Si", "4d", "1/3", "2/3", 0.3634], ["O", "4d", "1/3", "2/3", 0.2565], ["O", "12g", 0.0133, 0.3945, 0.4027]], "relaxed_in": "r²SCAN", "starting_structure": "a guess, made by putting other elements into another crystal's structure, and relaxing or resizing it with learned potentials"}, "values": {"filled_shells": {"Yb 5d": {"electrons_per_atom": 0.7, "centre_eV": -8.2, "lower_mark_eV": -10.3, "upper_mark_eV": -6.6}, "Yb 4f": {"electrons_per_atom": 14.0, "centre_eV": -0.04, "lower_mark_eV": -0.1, "upper_mark_eV": 0.0}, "Al 3p": {"electrons_per_atom": 0.7, "centre_eV": -8.96, "lower_mark_eV": -10.7, "upper_mark_eV": -6.7}, "Si 3p": {"electrons_per_atom": 0.9, "centre_eV": -9.53, "lower_mark_eV": -10.8, "upper_mark_eV": -7.4}, "O 2p": {"electrons_per_atom": 5.0, "centre_eV": -7.85, "lower_mark_eV": -10.4, "upper_mark_eV": -5.9}}, "states_at_the_fermi_level_per_eV_per_atom": null, "mean_states_per_eV_per_atom_in_ranges_from_the_fermi_level": {"−1.5 to 0 eV": 0.72, "−0.3 to 0 eV": 3.59, "0 to 0.3 eV": 0.016, "0 to 1.5 eV": 0.036}, "shares_at_the_fermi_level_percent": {"Yb 4f": 99}, "states_at_the_fermi_level_per_eV_per_atom_of_its_element": null}, "ground_state": {"method": "r²SCAN", "program": "our DFT code", "energy_above_hull_meV_per_atom": 5, "magnetic_order": "none"}, "notes_on_the_results": {"notes": ["What a shell has below the lowest energy that is counted, as in the 2s bands of N, O and F, is left out, so its count can be short. That limit may run through a band here, so the marks and centres of Al 3p, Si 3p and O 2p may depend on it.", "No value is given for the states at the Fermi level, since the states vary too steeply with energy there for an average to describe them.", "Within 1.5 eV of the Fermi level the density of states, per eV and atom and averaged over about 0.1 eV, is highest (5.70) at −0.05 eV. It stays above half of that from −0.13 to +0.03 eV. Unaveraged, it is under 0.002, as in a gap or a very light band, from about −5.44 to −0.09 eV.", "The remaining notes are on the crystal's structure and ground state.", "r²SCAN puts ytterbium's filled 4f states too high, which often closes a gap. In that functional the crystal's electrons nearly fill whole bands, so the real one may well be a semiconductor."]}, "run_times": {"this_property": ["Our DFT code, r²SCAN single point with density of states (26 atoms, 192 k-points, 1,125-point k-mesh for the density of states): 61 s on 16 vCPUs (Intel Xeon)."]}}